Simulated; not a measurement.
{"material": "amorphous Zr₆₃Zn₃₇ oxide", "nominal_atomic_percent": {"O": 61.98, "Zn": 14.07, "Zr": 23.95}, "how_its_cells_were_made": "The learned potential PET-MAD-S 1.6 cooled 6 melts of about 100 atoms (starting temperature 3400 to 4000 K) at 76 to 89 K/ps, with its pressure corrected to DFT's, to 45% of their starting temperature, and then to 300 K in a few ps. VASP, in r²SCAN+rVV10 without spin, then relaxed each glass's atoms and volume at 0 K. Springs kept the hot anions from pairing. So fast a quench leaves more disorder than a real glass has, and the composition may really crystallise or unmix.", "cells": 6, "density": {"method": "The volume that VASP's r²SCAN+rVV10 gave after the learned potential's quench.", "known_error": "It was 4% from the measured density (root mean square) in 45 oxide glasses and dense films.", "g_per_cm3": 5.59}, "thermal_conductivity": {"method": "Calculated by the harmonic theory of Allen and Feldman, in r²SCAN+rVV10 without spin, by our plane-wave PAW DFT code. That relaxed each cell's atoms again at its volume, to 0.003 eV/Å, and found its force constants by perturbation theory, at 500 eV and Γ. They were interpolated to 4×4×4 wavevectors, with the long-ranged forces of the Born charges. A mode's diffusivity sums its couplings to the others by the heat flux, and we gave that sum's delta function a Gaussian's standard deviation of 1 to 1.1 meV, which is four spacings of the lower half of the modes. The modes have Bose–Einstein statistics, and the structure is frozen at every temperature. Anharmonicity, the long free paths of sound waves, any electrons' heat and a film's interfaces are left out.", "known_error": "It usually reads low, and it failed its check on films. For about 55 bulk oxide glasses at room temperature, it gave a median 0.8 of the measured value, and 0.65 to 1.1 for eight in ten. About a quarter of those were measured as diffusivities, which we multiplied by our own heat capacities. For 19 oxide and nitride films the median was 0.8 too, but that range was 0.5 to 1.6, and it predicted the changes between one laboratory's films no better than assuming none. In–Zn and In–Ga–Zn oxides read 0.45 to 0.75, and no oxide of Hf or Zr could be checked. Other temperatures are nearly unchecked, and the cold values can be much lower still, as Si₃N₄'s was at 100 K.", "numerical_tests": "In tests on three to fourteen oxide cells each, other k-points, a higher cutoff or HSE06 moved the value at 300 K by under 2%. Twice the atoms moved Al₂O₃'s by 2%, and SiO₂'s by −1 ± 8%. VASP's force constants, with our own sum, agreed within 3% in two cells.", "at_300_k_w_per_m_k": 0.999, "its_standard_error_over_the_cells": 0.01, "by_cell_at_300_k_w_per_m_k": {"1": 0.999, "2": 0.992, "3": 0.949, "4": 0.986, "5": 1.06, "6": 1.0}, "thermal_diffusivity_at_300_k_mm2_per_s": 0.379, "by_temperature_w_per_m_k": {"100 K": 0.502, "150 K": 0.701, "200 K": 0.839, "250 K": 0.933, "300 K": 0.999, "400 K": 1.08, "500 K": 1.12, "600 K": 1.15}}, "minimum_thermal_conductivity": {"method": "Cahill and Pohl's formula, for comparison, with the speeds of sound from Voigt's averages of VASP's r²SCAN+rVV10 elastic constants. For those a learned potential proposed how the ions follow a strain.", "known_error": "For about 75 oxides and nitrides, the value at 300 K was a median 1.0 times the measured one, and 0.7 to 1.6 for eight in ten. Such cells' Young's moduli average about a fifth under the measured ones, so the speeds are probably a tenth low.", "longitudinal_and_transverse_speeds_km_per_s": [5.84, 3.0], "at_300_k_w_per_m_k": 1.1, "at_high_temperature_w_per_m_k": 1.2}, "thermodynamics": {"method": "Our harmonic sums over the same r²SCAN+rVV10 modes of our DFT code, at constant volume.", "known_error": "They weren't checked against measurements. They leave out anharmonicity, expansion, the glass transition and the configurational entropy.", "heat_capacity_j_per_g_k": {"100 K": 0.195, "150 K": 0.298, "200 K": 0.376, "250 K": 0.432, "300 K": 0.472, "400 K": 0.522, "500 K": 0.55, "600 K": 0.567}, "vibrational_entropy_at_300_k_j_per_k_and_mole_of_atoms": 20.2, "zero_point_energy_mev_per_atom": 64.6}, "vibrations": {"method": "Our sums over the same harmonic r²SCAN+rVV10 modes and Allen–Feldman diffusivities of our DFT code, with the cells pooled. A participation ratio is 1 where all atoms share a mode's energy equally.", "known_error": "They weren't checked against measurements. In four cells of various glasses, VASP's wavenumbers agreed within about 5 cm⁻¹ (root mean square). So small a cell describes the lowest band poorly, and overstates a localised mode's participation ratio.", "columns": ["per cent of the modes", "their mean diffusivity in mm²/s", "per cent of the conductivity at 300 K", "their mean participation ratio at Γ", "per cent of the infrared intensity at Γ, by the Born charges of every cell"], "by_wavenumber_per_cm": {"0 to 50": [1.1, 1.213, 4.5, 0.14, 0.1], "50 to 100": [7.0, 0.527, 12.5, 0.25, 0.8], "100 to 150": [10.5, 0.451, 15.6, 0.31, 1.8], "150 to 200": [9.6, 0.457, 14.2, 0.38, 3.8], "200 to 250": [9.0, 0.414, 11.5, 0.42, 7.2], "250 to 300": [8.7, 0.348, 8.9, 0.44, 11.5], "300 to 350": [8.1, 0.292, 6.6, 0.42, 15.7], "350 to 400": [7.5, 0.297, 5.9, 0.38, 16.8], "400 to 450": [7.5, 0.314, 5.7, 0.35, 14.6], "450 to 500": [7.1, 0.293, 4.7, 0.33, 10.3], "500 to 550": [6.4, 0.258, 3.4, 0.31, 7.0], "550 to 600": [5.3, 0.249, 2.5, 0.28, 3.9], "600 to 650": [3.8, 0.229, 1.5, 0.23, 2.1], "650 to 700": [3.6, 0.262, 1.4, 0.24, 2.1], "700 to 750": [2.9, 0.211, 0.8, 0.18, 1.1], "750 to 800": [1.7, 0.135, 0.3, 0.08, 1.1], "800 to 850": [0.2, 0.055, 0.0, 0.03, 0.1]}}, "dielectric_response": {"method": "Perturbation theory in r²SCAN+rVV10 by our DFT code, on a shifted 2×2×2 mesh, with the ions' part from the harmonic modes at Γ. One soft mode can dominate that part in a cell, so these are medians over every cell.", "known_error": "These weren't themselves checked against measurements. In 356 oxide cells both constants were a median 2% above those of a method in VASP, whose static constant erred by about 25% against measured oxides. That one was 1.6 to 1.8 times too high for five of nine films with much La or Zr, and only 0.4 to 0.6 of the four highest measured constants, those of Nb₂O₅, SrTa₂O₆, LaLuO₃ and a bismuth borate.", "electronic_dielectric_constant": 4.56, "static_dielectric_constant": 21.5, "mean_born_charges_e": {"O": -2.48, "Zn": 2.23, "Zr": 5.11}}, "run_times": ["r²SCAN+rVV10 relaxation, perturbation theory with a field and Allen–Feldman sums in our DFT code, 6 runs (100 atoms): 368 to 617 s each on 16 vCPUs (AMD EPYC)."]}